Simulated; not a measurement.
{"formula": "Ba3Al2As4", "space_group": "Pnma", "property": "surface energy and band edges", "of": {"face": "(0 1 1)", "termination": "Ba, with As at 0.36 Å beneath it as cut"}, "method": {"name": "r²SCAN+rVV10 on a slab, with HSE06 for the band edges that are marked so", "program": "dft", "known_error": "In our tests on ten faces, ionisation energies were on average 0.4 eV off in HSE06 and 0.8 in r²SCAN, and up to 1.1 and 1.7 too low (MgO), and seven faces' affinities 0.3 and 0.4 eV off on average, and up to 0.9 and 1.2; the surface energy is untested."}, "notes": ["The cut parts a slightly buckled plane of atoms, and a face that ends in the whole plane can have very different values.", "The cut breaks 12.8 Ba–As (3.23 to 3.57 Å) and 3.2 Al–As (2.54 Å) bonds per nm², besides 3.2 Ba–As (4.13 Å) contacts, for the two new faces together.", "The slab is bare and stoichiometric. A learned potential (PET-OMat) chose its cut and starting positions, from which r²SCAN+rVV10 relaxed it, with its middle held. A reconstruction may have been missed.", "The remaining notes are on the crystal's structure and ground state.", "The gap in r²SCAN+rVV10 is typically 20 to 30% too narrow, by our tests."], "structure": {"cell": {"a": 7.441, "b": 11.796, "c": 11.88}, "sites": [["Ba", "4c", 0.0934, 0.25, 0.2384], ["Ba", "8d", 0.0807, 0.076, 0.8622], ["Al", "8d", 0.0593, 0.1256, 0.5374], ["As", "4c", 0.3148, 0.25, 0.4721], ["As", "4c", 0.4075, 0.25, 0.8258], ["As", "8d", 0.158, 0.559, 0.6136]], "relaxed_in": "r²SCAN+rVV10", "starting_structure": "a calculated one from the Materials Project", "slab": {"atoms": 108, "thickness_A": 25.1, "surface_cell": {"a": 7.44, "b": 16.74, "gamma": 90.0}}}, "values": {"surface_energy_J_per_m2": 0.78, "ionisation_energy_eV": 2.95, "electron_affinity_eV": 1.52, "ionisation_energy_hse06_eV": 3.07, "electron_affinity_hse06_eV": 1.32, "gap_at_face_eV": 1.43, "tensile_surface_stress_averaged_over_directions_N_per_m": 0.3, "outer_atoms_move_out_from_slab_middle_A": {"Ba": -0.15}}, "ground_state": {"method": "r²SCAN+rVV10", "program": "dft", "energy_above_hull_meV_per_atom": 0, "magnetic_order": "none"}, "notes_on_the_results": {"notes": ["Another cut of this face gives 0.79 J/m².", "The remaining notes are on the crystal's structure and ground state.", "An estimate puts this formula's other structure higher. It rests on a stored DFT result in the DFT code's r²SCAN, shifted by a fit to the scale of the DFT code's r²SCAN+rVV10. Only the shift depends on a structure that a learned potential relaxed."]}, "run_times": {"this_property": ["The learned potential PET-OMat, first guess at the structure, which DFT may not use (36 atoms): 15 s on 4 vCPUs (AMD EPYC).", "The learned potential PET-OMat, screening and relaxations of candidate slabs, 4 runs: from 49 s (at most 128 atoms, 1 face) to 7.2 min (at most 128 atoms, 12 faces) on 16 vCPUs, summing to 12 min.", "r²SCAN+rVV10 relaxation in a fixed cell, 10 runs (cell with vacuum): from 29 s (36 atoms, 6 k-points, 5 steps) to 1.8 min (108 atoms, 4 k-points, 5 steps) on 16 vCPUs, summing to 9.5 min.", "r²SCAN+rVV10 single point, 17 runs: from 12 s (36 atoms, 18 k-points) to 1.7 min (108 atoms, 6 k-points, cell with vacuum) on 16 vCPUs, summing to 10 min.", "r²SCAN+rVV10 single point (36 atoms, 4 k-points, cell with vacuum): 38 s on 4 vCPUs (AMD EPYC).", "r²SCAN+rVV10 single point with band energies, 7 runs: from 11 s (36 atoms, 12 k-points, bands at 1 k-point) to 4.4 min (108 atoms, 6 k-points, bands at 14 k-points, cell with vacuum) on 16 vCPUs (AMD EPYC), summing to 15 min.", "HSE06 single point (36 atoms, 4 k-points): 21 s on 32 vCPUs (AMD EPYC).", "HSE06 single point, 5 runs (cell with vacuum): from 70 s (36 atoms, 4 k-points) to 2.6 min (72 atoms, 2 k-points) on 16 vCPUs (AMD EPYC), summing to 9.4 min.", "Together these used 15 vCPU-hours.", "These runs were for 5 cuts of its faces together."]}}